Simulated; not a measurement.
{"series": "Core levels of the products of the adsorption of chlorinating gases on bare C54-TiSi₂(001)", "what_changes": "the gas", "about": "These values are gathered from the members' own records, and the series may have further members that aren't given here. A pair of members is compared in the methods that have both. The methods disagree on it if two put it in opposite orders, each by more than any stated margin, and it's otherwise too close to tell if one is within that margin. Signs are counted likewise. A percentage is null where the mean size is within the margin. Agreement between methods doesn't show that they're right.", "quantities": [{"quantity": "Cl 2p3/2 binding energy from the Fermi level, in eV", "methods_and_checks": ["Plane-wave PAW DFT in VASP 6.6.1, as the difference of total energies with and without a core hole, corrected on a surface for the hole's periodic images. Each functional takes the same structure, which r²SCAN+rVV10 in our DFT code relaxed, mostly from a learned potential's proposal. Each element's binding energies are tied to one measured line, so the functionals' agreement on their size shows little, and it's their changes between members that test them. The runs have a frozen core, and on our test molecules r²SCAN's 2p shifts of Al, Si, P and S were on average 6 to 7% larger than all-electron PySCF's, by up to 0.6 eV, and some metals' were off by as large a share or more. A small shift whose initial- and final-state parts nearly cancel can be off by a larger one. A member with unlike atoms of an element gives the sort that its note names. Unless the quantity names an element, that atom can be of another element from one member to the next, as the one that binds comes first. Outside metals each face has its own zero, its vacuum level, so a change of binding energy between faces includes that of their potentials, and spectra wouldn't show it as it stands. Members can differ in their site and coverage, and their own records have the known errors."], "members": [{"member": "HCl", "note": "2p3/2 of Cl, bonded to 2 Ti of the surface; its own record has a doubt; its sort is unchecked against measurements", "r²SCAN": 198.75, "RPBE": 198.76, "PBEsol": 198.81}, {"member": "Cl2", "note": "2p3/2 of Cl, bonded to Ti of the surface; its sort is unchecked against measurements", "r²SCAN": 198.06, "RPBE": 198.08, "PBEsol": 198.13}, {"member": "SOCl2", "note": "2p3/2 of Cl, bonded to Ti of the surface; its sort is unchecked against measurements", "r²SCAN": 197.94, "RPBE": 197.97, "PBEsol": 198.02}], "agreement": {"margin": 0.1, "all methods": {"on_each_member's_sign": {"agree": 3, "disagree": 0}, "on_each_pair's_order": {"agree": 3, "disagree": 0}}, "RPBE against r²SCAN": {"on_each_member's_sign": {"agree": 3, "disagree": 0}, "on_each_pair's_order": {"agree": 3, "disagree": 0}, "mean_difference": 0.02, "mean_absolute_difference_as_percent_of_the_mean_size": 0.0, "mean_absolute_difference_in_changes_between_members_as_percent_of_their_mean_size": 2.5}, "PBEsol against r²SCAN": {"on_each_member's_sign": {"agree": 3, "disagree": 0}, "on_each_pair's_order": {"agree": 3, "disagree": 0}, "mean_difference": 0.07, "mean_absolute_difference_as_percent_of_the_mean_size": 0.0, "mean_absolute_difference_in_changes_between_members_as_percent_of_their_mean_size": 2.5}}}, {"quantity": "shift of the named atom's line from the free molecule's, in eV", "methods_and_checks": ["Plane-wave PAW DFT in VASP 6.6.1, as the difference of total energies with and without a core hole, corrected on a surface for the hole's periodic images. Each functional takes the same structure, which r²SCAN+rVV10 in our DFT code relaxed, mostly from a learned potential's proposal. Each element's binding energies are tied to one measured line, so the functionals' agreement on their size shows little, and it's their changes between members that test them. The runs have a frozen core, and on our test molecules r²SCAN's 2p shifts of Al, Si, P and S were on average 6 to 7% larger than all-electron PySCF's, by up to 0.6 eV, and some metals' were off by as large a share or more. A small shift whose initial- and final-state parts nearly cancel can be off by a larger one. A member with unlike atoms of an element gives the sort that its note names. Unless the quantity names an element, that atom can be of another element from one member to the next, as the one that binds comes first. Outside metals each face has its own zero, its vacuum level, so a change of binding energy between faces includes that of their potentials, and spectra wouldn't show it as it stands. Members can differ in their site and coverage, and their own records have the known errors."], "members": [{"member": "HCl", "note": "2p3/2 of Cl, bonded to 2 Ti of the surface; counted from free HCl's Cl bonded to H; its own record has a doubt; its sort is unchecked against measurements", "r²SCAN": -4.88, "RPBE": -4.97, "PBEsol": -4.74}, {"member": "Cl2", "note": "2p3/2 of Cl, bonded to Ti of the surface; counted from free Cl2's Cl bonded to Cl; its sort is unchecked against measurements", "r²SCAN": -6.1, "RPBE": -6.1, "PBEsol": -5.94}, {"member": "SOCl2", "note": "2p3/2 of Cl, bonded to Ti of the surface; counted from free SOCl2's Cl bonded to S; its sort is unchecked against measurements", "r²SCAN": -4.72, "RPBE": -4.69, "PBEsol": -4.56}], "agreement": {"margin": 0.1, "all methods": {"on_each_member's_sign": {"agree": 3, "disagree": 0}, "on_each_pair's_order": {"agree": 3, "disagree": 0}}, "RPBE against r²SCAN": {"on_each_member's_sign": {"agree": 3, "disagree": 0}, "on_each_pair's_order": {"agree": 3, "disagree": 0}, "mean_difference": -0.02, "mean_absolute_difference_as_percent_of_the_mean_size": 0.8, "mean_absolute_difference_in_changes_between_members_as_percent_of_their_mean_size": 8.7}, "PBEsol against r²SCAN": {"on_each_member's_sign": {"agree": 3, "disagree": 0}, "on_each_pair's_order": {"agree": 3, "disagree": 0}, "mean_difference": 0.153, "mean_absolute_difference_as_percent_of_the_mean_size": 2.9, "mean_absolute_difference_in_changes_between_members_as_percent_of_their_mean_size": 1.4}}}, {"quantity": "shift from the substrate's own line, of a surface atom that the species has changed, in eV", "methods_and_checks": ["Plane-wave PAW DFT in VASP 6.6.1, as the difference of total energies with and without a core hole, corrected on a surface for the hole's periodic images. Each functional takes the same structure, which r²SCAN+rVV10 in our DFT code relaxed, mostly from a learned potential's proposal. Each element's binding energies are tied to one measured line, so the functionals' agreement on their size shows little, and it's their changes between members that test them. The runs have a frozen core, and on our test molecules r²SCAN's 2p shifts of Al, Si, P and S were on average 6 to 7% larger than all-electron PySCF's, by up to 0.6 eV, and some metals' were off by as large a share or more. A small shift whose initial- and final-state parts nearly cancel can be off by a larger one. A member with unlike atoms of an element gives the sort that its note names. Unless the quantity names an element, that atom can be of another element from one member to the next, as the one that binds comes first. Outside metals each face has its own zero, its vacuum level, so a change of binding energy between faces includes that of their potentials, and spectra wouldn't show it as it stands. Members can differ in their site and coverage, and their own records have the known errors."], "members": [{"member": "HCl", "note": "2p3/2 of surface Ti bonded to 5 Si, and to Cl of the species; its own record has a doubt; its sort is unchecked against measurements", "r²SCAN": 0.86, "RPBE": 0.79, "PBEsol": 0.8}, {"member": "Cl2", "note": "2p3/2 of surface Ti bonded to 8 Si, and to Cl of the species; its sort is unchecked against measurements", "r²SCAN": 0.95, "RPBE": 0.88, "PBEsol": 0.87}, {"member": "SOCl2", "note": "2p3/2 of surface Ti bonded to 6 Si, and to O of the species; its sort is unchecked against measurements", "r²SCAN": 0.81, "RPBE": 0.77, "PBEsol": 0.78}], "agreement": {"margin": 0.1, "all methods": {"on_each_member's_sign": {"agree": 3, "disagree": 0}, "on_each_pair's_order": {"agree": 0, "disagree": 0, "too_close_to_tell": 3}}, "RPBE against r²SCAN": {"on_each_member's_sign": {"agree": 3, "disagree": 0}, "on_each_pair's_order": {"agree": 1, "disagree": 0, "too_close_to_tell": 2}, "mean_difference": -0.06, "mean_absolute_difference_as_percent_of_the_mean_size": 6.9, "mean_absolute_difference_in_changes_between_members_as_percent_of_their_mean_size": null}, "PBEsol against r²SCAN": {"on_each_member's_sign": {"agree": 3, "disagree": 0}, "on_each_pair's_order": {"agree": 0, "disagree": 0, "too_close_to_tell": 3}, "mean_difference": -0.0567, "mean_absolute_difference_as_percent_of_the_mean_size": 6.5, "mean_absolute_difference_in_changes_between_members_as_percent_of_their_mean_size": null}}}]}